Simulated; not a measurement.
{"formula": "TiFeRuSi", "space_group": "F-43m", "property": "piezoelectric response", "method": {"name": "r²SCAN, from the Berry phases and stresses of strained cells, the Born charges and the vibrations at Γ, at 0 K", "program": "dft", "known_error": "In our tests of r²SCAN on three crystals like wurtzite, d₃₃ was 2 to 20% from the measured one, and a soft crystal's coefficients, or those whose electrons' and atoms' parts largely cancel, can be much further off."}, "notes": ["The coefficients are the independent ones of one domain, in Voigt's notation, with x along a and y in the plane of a and b. e is for a held strain, and d for a free crystal. Both change sign in the inverted crystal.", "The remaining notes are on the crystal's structure and ground state.", "r²SCAN puts the magnetic metals Cr, Fe and Co too low in energy beside many of their compounds, so one that has been made can seem unstable, most of all where that element is among its competing phases.", "In an intermetallic compound, boride, carbide or silicide of a transition metal, the gap in r²SCAN can be too wide as well as too narrow."], "caution": "Some of these results are doubtful; see the notes after them.", "values": {"largest_longitudinal_e_C_per_m2": 0.02, "largest_longitudinal_d_pC_per_N": 0.1, "largest_shear_d_pC_per_N": 0.2, "size_of_hydrostatic_d_pC_per_N": 0.0, "largest_longitudinal_g_mV_m_per_N": 0.2, "largest_thickness_coupling_k2_percent": 0.0, "largest_shear_thickness_coupling_k2_percent": 0.0, "largest_clamped_film_e31f_C_per_m2": 0.02, "largest_harvesting_figure_GPa": 0.0, "e_C_per_m2": {"e14": 0.02}, "d_pC_per_N": {"d14": 0.2}, "elastic_constants_GPa": {"C11": 473, "C12": 146, "C44": 139}}, "structure": {"cell": {"a": 5.821}, "sites": [["Ti", "4a", 0, 0, 0], ["Fe", "4c", 0.25, 0.25, 0.25], ["Ru", "4d", 0.75, 0.75, 0.75], ["Si", "4b", 0.5, 0.5, 0.5]], "relaxed_in": "r²SCAN", "starting_structure": "a calculated one from the Open Quantum Materials Database"}, "ground_state": {"method": "r²SCAN", "program": "dft", "energy_above_hull_meV_per_atom": 39, "magnetic_order": "none"}, "notes_on_the_results": {"notes": ["The longitudinal e is largest in size along [111], at +0.02 C/m². Of that, −0.05 comes from the electrons with the atoms held, and +0.07 from the atoms' shifts, to which the vibration at 323 cm⁻¹ (76% Si and 23% Ti, by kinetic energy) gives +0.40.", "A plate's most nearly longitudinal thickness vibration has a coupling k² of under 0.1%, however the plate is cut. A shear thickness vibration's k² is under 0.1% in any cut.", "In a film that its substrate holds in the plane, the transverse coefficient e₃₁,f, which is the charge on its faces for a stretch in the plane, is up to 0.02 C/m² in size, with the film's normal along (x, y, z) = (0.41, 0.41, 0.82). The harvesting figure e₃₁,f²/ε is under 0.1 GPa.", "In size, the largest longitudinal d is 0.1 pC/N, along [111]. The largest voltage coefficient g of a plate with electrodes on its faces, which is d over the free crystal's permittivity, both along its normal, is 0.2 mV m/N, along [111]. The largest shear coefficient of any cut is 0.2 pC/N in size, with the field along [001], and the shear in the plane normal to the field. The crystal isn't polar, so an equal pressure on all sides gives no polarisation.", "No total e here reaches 0.1 C/m², and two programs' values can differ by 0.02 C/m², so e and the figures that follow from it are rough."]}, "run_times": {"this_property": ["r²SCAN DFPT Γ-point phonons, permittivity and Born charges with their ground state (4 atoms, 9×9×9 k-mesh, further k-points of its own for the field's response): 31 s on 4 vCPUs (AMD EPYC).", "r²SCAN single point with Berry-phase polarisation, 3 runs (4 atoms, 11×11×11 k-mesh): 9 to 20 s each on 4 vCPUs (Intel Xeon), summing to 47 s.", "Together these used 5.2 vCPU-minutes."]}}